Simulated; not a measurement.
{"material": "amorphous Hf₅₅Al₂₁La₁₈Lu₆ oxide", "family": "amorphous high-κ oxides", "design": {"base": "Hf", "second": "Al", "second_percent": 21, "third": "Lu", "third_percent": 6, "fourth": "La", "fourth_percent": 18, "nitrogen": 0}, "nominal_atomic_percent": {"Al": 7.57, "Hf": 19.82, "La": 6.49, "Lu": 2.16, "O": 63.96}, "method": "One cell of this glass, which learned potentials quenched from the melt and DFT then relaxed. One cell's values scatter about the glass's. Springs kept the hot anions from pairing. So fast a quench leaves more disorder than a real glass has, and the composition may really crystallise or unmix. VASP then calculated the cells in r²SCAN+rVV10 at one k-point, without spin. A cell counts as relaxed if no force is over 0.15 eV/Å. A learned potential proposes how the ions follow a strain or a field, and directions in which it slides are pinned. That can leave one cell's modulus a fifth too high. The moduli are Voigt's averages, an upper bound. Neighbours are counted within 1.32 times the cation's usual distance to its three nearest anions, and their means are over the cations. The mean bond length averages each kind of bond's median. The formation energy is from the elements' crystals and molecules, whose runs had their own cutoff and k-meshes, with no correction. The electrons' responses are plain r²SCAN's. The spectrum is of independent electrons on a finer mesh, with the empty bands raised by HSE06's shift. Tauc's line is fitted where α is 30,000 to 200,000 per cm, and no gap is given where it ends well below the cells' lowest transitions. The index is at 633 nm, from ε∞ in a finite field, with that spectrum's dispersion.", "check_against_measurements": {"summary": "Against measurements on dense films and bulk glasses of oxides and oxynitrides, this method's mean error, and its root-mean-square error in a change, were: density 1% low and 5% (45 cases); Young's modulus 18% low and 21% (29 cases); index 1% high and 3% (34 cases); dielectric constant κ 3% low and 37% (76 cases); Tauc gap 13% low and 23% (31 cases, and 1 with no value). Over amorphous materials of all sorts, they were 1% high and 2% for 50 bond lengths, and 1% high and 13% for 53 coordination numbers. No formation energy or thermal conductivity was compared.", "properties": {"density": {"bar": "met", "least_change_taken_as_resolved": "12%"}, "Young's modulus": {"bar": "missed, with an error in a change of 21% (23% among films), against a bar of 11% and 64% for predicting no change", "least_change_taken_as_resolved": "26%"}, "refractive index": {"bar": "missed, with an error in a change of 4.1% among films, against a bar of 3.5% and 19% for predicting no change", "least_change_taken_as_resolved": "7%"}, "dielectric constant κ": {"bar": "missed, with an error in a change of 37% (45% among films), against a bar of 15% and 90% for predicting no change", "least_change_taken_as_resolved": "57%"}, "Tauc gap": {"bar": "missed, with an error in a change of 23%, against a bar of 9% and 39% for predicting no change", "least_change_taken_as_resolved": "26%"}, "mean bond length": {"bar": "missed, with an error in a change of 2.7% among films, against a bar of 2% and 22% for predicting no change", "least_change_taken_as_resolved": "4%"}, "mean coordination number": {"bar": "missed, with an error in a change of 13% (15% among films), against a bar of 10% and 69% for predicting no change", "least_change_taken_as_resolved": "17%"}}}, "atoms_in_the_cell": {"Al": 8, "Hf": 20, "La": 6, "Lu": 2, "O": 64}, "density_g_per_cm3": 7.593, "youngs_modulus_gpa": 126.533, "mean_coordination": 5.917, "mean_bond_length_angstrom": 2.134, "formation_energy_ev_per_atom": -3.652, "static_dielectric_constant": 15.346, "refractive_index": 1.982, "tauc_gap_ev": 5.65, "bulk_modulus_gpa": 111.766, "shear_modulus_gpa": 48.247, "electronic_dielectric_constant": 3.826, "hse06_gap_between_levels_at_gamma_ev": 5.522, "failures": [], "structure_from_the_learned_potential": {"cubic_cell_side_angstrom": 11.002, "positions_angstrom": {"Al": [[4.149, 10.854, 9.591], [6.002, 10.986, 0.952], [9.673, 3.912, 3.634], [0.789, 9.427, 0.818], [7.245, 10.95, 8.96], [6.898, 0.708, 4.339], [5.34, 2.66, 4.94], [8.148, 4.599, 6.272]], "Hf": [[8.304, 9.606, 5.988], [3.693, 0.471, 2.758], [10.542, 9.676, 8.625], [8.521, 8.888, 0.288], [0.12, 3.853, 7.951], [1.021, 6.249, 2.346], [1.749, 9.026, 3.952], [4.481, 5.731, 3.04], [1.208, 1.409, 10.458], [2.012, 6.944, 7.305], [3.539, 2.055, 7.692], [3.612, 8.361, 0.953], [1.503, 2.752, 2.103], [0.58, 0.568, 6.179], [0.441, 6.676, 10.054], [8.635, 1.819, 6.637], [6.875, 3.452, 9.025], [5.355, 6.259, 6.071], [6.261, 6.556, 0.295], [6.616, 3.083, 1.929]], "La": [[9.649, 3.734, 0.106], [4.852, 9.654, 6.247], [2.136, 3.792, 5.157], [3.493, 4.493, 10.294], [9.704, 0.48, 2.721], [8.1, 6.979, 8.298]], "Lu": [[6.986, 8.267, 3.182], [10.361, 7.086, 5.136]], "O": [[0.613, 10.441, 10.368], [3.514, 9.438, 10.306], [5.98, 6.577, 4.191], [2.363, 4.643, 2.618], [6.616, 9.937, 4.609], [3.455, 10.014, 4.291], [6.966, 8.07, 10.13], [5.549, 3.816, 3.626], [10.711, 2.433, 6.489], [1.684, 3.419, 0.154], [2.882, 7.206, 2.76], [0.273, 7.838, 3.228], [10.807, 1.812, 1.04], [8.67, 3.665, 7.715], [3.717, 5.576, 4.954], [7.32, 2.922, 10.933], [5.286, 7.433, 1.957], [9.001, 6.044, 6.317], [1.104, 10.532, 7.698], [9.644, 0.07, 7.181], [2.074, 3.38, 8.112], [10.814, 2.42, 9.365], [10.269, 5.24, 9.188], [6.774, 1.942, 5.741], [0.882, 8.039, 8.505], [2.3, 1.487, 6.186], [8.707, 3.519, 5.052], [2.759, 2.134, 3.547], [10.977, 5.604, 0.786], [5.119, 1.072, 4.167], [10.141, 9.569, 1.4], [5.449, 4.795, 1.293], [10.971, 2.69, 3.484], [9.577, 8.517, 7.144], [0.893, 5.377, 6.613], [7.885, 7.289, 1.435], [9.86, 7.982, 9.977], [3.951, 7.382, 7.046], [4.382, 0.169, 7.854], [8.563, 3.91, 2.232], [7.555, 1.507, 2.893], [0.498, 10.555, 4.433], [4.253, 3.187, 6.163], [7.442, 10.121, 1.527], [2.343, 1.13, 1.261], [8.766, 8.375, 4.442], [1.446, 7.754, 0.551], [4.726, 9.998, 1.677], [2.053, 5.88, 9.133], [7.066, 5.333, 9.815], [8.699, 10.275, 9.7], [1.383, 7.969, 5.665], [7.542, 1.596, 8.413], [6.534, 4.896, 6.953], [8.667, 0.411, 4.974], [5.28, 1.519, 1.514], [4.936, 3.223, 8.88], [2.085, 9.734, 2.005], [10.748, 5.351, 3.759], [4.267, 6.735, 10.793], [6.589, 7.789, 6.538], [5.888, 0.002, 10.162], [3.064, 1.281, 9.652], [6.969, 10.188, 7.404]]}}, "structure_relaxed_by_dft": {"cubic_cell_side_angstrom": 10.944, "positions_angstrom": {"Al": [[4.138, 10.85, 9.571], [5.995, 10.942, 0.988], [9.628, 3.882, 3.615], [0.807, 9.38, 0.825], [7.213, 10.893, 8.935], [6.845, 0.703, 4.319], [5.291, 2.657, 4.908], [8.078, 4.547, 6.221]], "Hf": [[8.258, 9.528, 5.955], [3.657, 0.471, 2.74], [10.502, 9.635, 8.579], [8.488, 8.829, 0.292], [0.061, 3.853, 7.886], [1.013, 6.231, 2.334], [1.767, 8.968, 3.945], [4.429, 5.689, 3.017], [1.172, 1.387, 10.357], [2.023, 6.899, 7.297], [3.523, 2.064, 7.631], [3.605, 8.326, 0.959], [1.485, 2.738, 2.058], [0.607, 0.573, 6.138], [0.438, 6.636, 10.012], [8.596, 1.784, 6.587], [6.83, 3.437, 8.938], [5.32, 6.192, 6.047], [6.228, 6.521, 0.274], [6.572, 3.074, 1.901]], "La": [[9.57, 3.709, 0.085], [4.825, 9.57, 6.258], [2.068, 3.767, 5.131], [3.483, 4.434, 10.299], [9.647, 0.445, 2.702], [8.077, 6.926, 8.254]], "Lu": [[6.945, 8.214, 3.173], [10.347, 7.053, 5.165]], "O": [[0.606, 10.363, 10.321], [3.481, 9.443, 10.284], [5.933, 6.523, 4.176], [2.398, 4.642, 2.521], [6.564, 9.879, 4.603], [3.46, 9.957, 4.297], [6.911, 8.045, 10.068], [5.522, 3.814, 3.602], [10.675, 2.419, 6.41], [1.617, 3.395, 0.111], [2.86, 7.207, 2.781], [0.266, 7.802, 3.241], [10.729, 1.781, 1.011], [8.652, 3.642, 7.66], [3.655, 5.562, 4.936], [7.262, 2.896, 10.868], [5.252, 7.374, 1.94], [8.902, 6.0, 6.234], [1.128, 10.576, 7.738], [9.612, 0.042, 7.114], [2.014, 3.344, 7.971], [10.715, 2.403, 9.278], [10.171, 5.239, 9.138], [6.724, 1.94, 5.72], [0.915, 8.014, 8.488], [2.342, 1.458, 6.084], [8.662, 3.467, 5.017], [2.769, 2.165, 3.491], [10.903, 5.564, 0.791], [5.079, 1.073, 4.145], [10.104, 9.487, 1.398], [5.387, 4.754, 1.253], [10.923, 2.663, 3.463], [9.581, 8.44, 7.084], [0.824, 5.403, 6.567], [7.849, 7.224, 1.413], [9.801, 7.93, 9.906], [3.962, 7.327, 7.05], [4.385, 0.195, 7.834], [8.505, 3.899, 2.229], [7.485, 1.476, 2.85], [0.495, 10.507, 4.392], [4.233, 3.236, 6.129], [7.431, 10.058, 1.545], [2.306, 1.114, 1.226], [8.735, 8.321, 4.408], [1.442, 7.701, 0.572], [4.743, 9.931, 1.714], [2.019, 5.798, 9.085], [7.078, 5.289, 9.788], [8.68, 10.232, 9.658], [1.42, 7.983, 5.69], [7.51, 1.586, 8.366], [6.498, 4.844, 6.978], [8.597, 0.403, 4.938], [5.215, 1.521, 1.501], [4.893, 3.233, 8.823], [2.098, 9.699, 2.004], [10.733, 5.292, 3.758], [4.228, 6.707, 10.716], [6.565, 7.734, 6.478], [5.876, 0.014, 10.142], [3.055, 1.337, 9.608], [6.952, 10.109, 7.394]]}}, "run_times": ["melt and quench on the learned potential PET-MAD-S 1.6 (with VASP's single points, to correct its pressure), 6 runs (97 to 100 atoms): 6,465 to 9,361 s each on 4 vCPUs (AMD EPYC).", "r²SCAN+rVV10 relaxation in VASP, 6 runs (97 to 100 atoms): 780 to 3,569 s each on 16 vCPUs (AMD EPYC, Intel Xeon).", "r²SCAN response to a field in VASP, 4 runs (97 to 100 atoms): 1,472 to 1,925 s each on 16 vCPUs (Intel Xeon).", "r²SCAN+rVV10 force constants in VASP, 4 runs (97 to 100 atoms): 556 to 1,087 s each on 16 vCPUs (AMD EPYC, Intel Xeon).", "r²SCAN+rVV10 elastic constants in VASP, 6 runs (97 to 100 atoms): 1,446 to 3,641 s each on 16 vCPUs (AMD EPYC, Intel Xeon).", "HSE06 levels in VASP, 4 runs (97 to 100 atoms): 192 to 492 s each on 16 vCPUs (AMD EPYC, Intel Xeon).", "r²SCAN optical spectrum in VASP, 4 runs (97 to 100 atoms): 740 to 1,139 s each on 16 vCPUs (AMD EPYC, Intel Xeon)."]}